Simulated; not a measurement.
{"formula": "LaYPd2Ga2", "space_group": "P-3m1", "property": "Bader charges", "method": {"name": "r²SCAN, with Bader's analysis of the density", "program": "our DFT code", "known_error": "In our tests on over 100 crystals, our DFT code's and VASP's mean charges of an element differed by 0.01 e in the median, and by about 0.3 e at most, in perchlorates, where our DFT code's match a calculation with all the electrons."}, "notes": ["A Bader charge is not an oxidation state: in a salt it's usually smaller, and in an alloy it also counts how the atoms share the space.", "Our own script averages the atoms' charges, and gives any maximum of the density on a bond between two like atoms of a non-metal or metalloid to those atoms.", "Electrons between the atoms, as in an electride, count as an atom's unless the density has a maximum there."], "values": {"mean_charges_e": {"La": 1.53, "Y": 1.68, "Pd": -1.26, "Ga": -0.35}, "mean_basin_volumes_Å3": {"La": 23.0, "Y": 15.0, "Pd": 25.0, "Ga": 20.0}}, "structure": {"cell": {"a": 4.497, "c": 7.313}, "sites": [["La", "1a", 0, 0, 0], ["Y", "1b", 0, 0, 0.5], ["Pd", "2d", "1/3", "2/3", 0.2807], ["Ga", "2d", "1/3", "2/3", 0.7205]], "relaxed_in": "r²SCAN", "starting_structure": "a calculated one from the Alexandria database"}, "ground_state": {"method": "r²SCAN", "program": "our DFT code", "energy_above_hull_meV_per_atom": 32, "magnetic_order": "none"}, "run_times": {"this_property": ["Our DFT code, r²SCAN single point with Bader charges (6 atoms, 847 k-points): 21 s on 4 vCPUs (AMD EPYC)."]}}